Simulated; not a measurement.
{"formula": "Ca2AuGe3", "space_group": "Fmmm", "property": "electric field gradients and quadrupole couplings", "method": {"name": "r²SCAN", "program": "dft", "known_error": "These runs use's own PAW data, which differ from the ground state's."}, "notes": ["The gradients are for atoms at rest. Vzz is the tensor's principal value of largest size. A coupling is the size of eQVzz/h, for the isotope's tabulated quadrupole moment Q (Stone, IAEA, INDC(NDS)-0833, 2021). A site's number counts its element's sites in the structure's order.", "Spin–orbit coupling is left out, which can move the gradients at and beside Au. In our tests it moved some heavy elements' by next to nothing, and Bi's in Bi₂Se₃ by over half."], "caution": "Some of these results are doubtful; see the notes after them.", "structure": {"cell": {"a": 8.482, "b": 8.706, "c": 14.692}, "sites": [["Ca", "8f", 0.25, 0.25, 0.25], ["Ca", "8h", 0, 0.2491, 0], ["Au", "8i", 0, 0, 0.3334], ["Ge", "8i", 0, 0, 0.1649], ["Ge", "16n", 0.2479, 0, 0.0823]], "relaxed_in": "r²SCAN", "starting_structure": "a calculated one from the Alexandria database"}, "values": {"sites": {"Ca1": {"Vzz_1e21_V_per_m2": -0.37, "asymmetry": 0.78, "isotope": "43Ca", "quadrupole_coupling_size_MHz": 0.365, "highest_NQR_line_MHz": 0.073}, "Ca2": {"Vzz_1e21_V_per_m2": -0.41, "asymmetry": 0.88, "isotope": "43Ca", "quadrupole_coupling_size_MHz": 0.405, "highest_NQR_line_MHz": 0.08}, "Au": {"Vzz_1e21_V_per_m2": 26.7, "asymmetry": 0.02, "Vzz_axis": "along b", "isotope": "197Au", "quadrupole_coupling_size_MHz": 353, "highest_NQR_line_MHz": 177}, "Ge1": {"Vzz_1e21_V_per_m2": 6.3, "asymmetry": 0.75, "isotope": "73Ge", "quadrupole_coupling_size_MHz": 29.9, "highest_NQR_line_MHz": 4.74}, "Ge2": {"Vzz_1e21_V_per_m2": 5.49, "asymmetry": 0.4, "isotope": "73Ge", "quadrupole_coupling_size_MHz": 26.0, "highest_NQR_line_MHz": 4.28}}}, "ground_state": {"method": "r²SCAN", "program": "dft", "energy_above_hull_meV_per_atom": 4, "magnetic_order": "none"}, "notes_on_the_results": {"notes": ["By Löwdin's projections in the DFT code, Au's d orbitals hold 9.60 electrons, and dxy + dx²−y² − (dxz + dyz)/2 − dz² is −0.09, with z along the axis of Vzz. These counts move charge from anions to cations, so they compare only between sites with like neighbours, and to about 0.03 electron. A positive imbalance makes Vzz more positive, but uneven p orbitals, which aren't counted, often outweigh it.", "The gradient at Au is less sure than the known error says. Those of linear gold(I) were 11 to 38% too small, and those of square-planar gold(III) up to 1.9 mm/s off, most of all where the measured one is near zero.", "At Ca1, Ca2, Ge1 and Ge2, a coarser mesh of k-points may change the gradient by up to a quarter, or by 0.04 × 10²¹ V/m² where it is small.", "Where the asymmetry is near 1, Vzz's sign and axis say little."]}, "run_times": {"this_property": ["r²SCAN single point with electric field gradients (12 atoms, 768 k-points): 80 s on 4 vCPUs (Intel Xeon).", "r²SCAN single point with electric field gradients on a coarser k-mesh as a check (12 atoms, 360 k-points): 84 s on 4 vCPUs (Intel Xeon).", "r²SCAN single point (12 atoms, 360 k-points): 22 s on 16 vCPUs (Intel Xeon).", "Together these used 17 vCPU-minutes."]}}